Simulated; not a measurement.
{"formula": "Ca2SiO4", "space_group": "P2_1/c", "property": "point defect", "of": {"defect": "interstitial O"}, "method": {"name": "HSE06 supercell at one k-point, with the atoms held where r²SCAN left them after a search in PBEsol, and corrected for its size", "program": "VASP 6.6.1, with our DFT code for the band gap and the permittivities, and pydefect 0.10.1 for the correction", "known_error": "This sort of defect wasn't checked systematically, but donors' levels deeper than 0.1 eV were 0.3 eV from measured ones on average, and anion vacancies' 0.5 eV."}, "notes": ["Charges from 0 to −2 were calculated, in a supercell of 112 atoms whose images lie 11.5 Å apart. There, at one mean-value k-point, away from Γ, VASP relaxed nine defect structures with PBEsol, and then, with r²SCAN, the best at each charge that the defect held. A relaxation stops, often at its first step in the second functional, once it is predicted to gain under 4 meV more in the first or 8 meV in the second, and that gain is counted. One that runs out of steps may have up to 50 meV left. The size correction (after Kumagai and Oba) uses a static permittivity of 11.0 to 13.6 by axis.", "Only its likeliest places were calculated, so a lower one may have been missed. Only the nearest neighbours are listed, so longer bonds may be left out.", "The remaining notes are on the crystal's structure and ground state.", "A real form can lie above another if it is made at high pressure or temperature. DFT can also misrank two forms, as r²SCAN puts rutile above anatase, and hcp Co above bcc.", "The gap in r²SCAN is typically 20 to 30% too narrow, by our tests."], "caution": "Some of these results are doubtful; see the notes after them.", "structure": {"cell": {"a": 5.505, "b": 6.738, "c": 10.387, "beta": 117.03}, "sites": [["Ca", "4e", 0.017, 0.0023, 0.2985], ["Ca", "4e", 0.2952, 0.6562, 0.5688], ["Si", "4e", 0.3494, 0.2184, 0.5817], ["O", "4e", 0.1499, 0.1679, 0.1375], ["O", "4e", 0.2752, 0.1704, 0.9271], ["O", "4e", 0.2755, 0.5138, 0.0583], ["O", "4e", 0.3287, 0.7501, 0.3066]], "relaxed_in": "r²SCAN", "starting_structure": "a measured one from the Crystallography Open Database"}, "values": {"host_band_gap_eV": 6.64, "stable_charges": [0, -2], "further_charges_may_be_stable": true, "transition_levels": [{"charges": "0/-2", "above_valence_band_eV": 3.03, "below_conduction_band_eV": 3.61}]}, "ground_state": {"method": "r²SCAN", "program": "our DFT code", "energy_above_hull_meV_per_atom": 14, "magnetic_order": "none"}, "notes_on_the_results": {"notes": ["VASP then ran HSE06 on three of the defect's structures and on the perfect cell, with the atoms held. Those are the states that were stable in r²SCAN or might become so, and the hybrid hasn't tested any other charge. The valence-band top is the perfect cell's highest level, moved by r²SCAN's step from its k-point to the true top, and the gap of 6.6 eV is HSE06's by our DFT code.", "As the Fermi level rises through the gap, the defect's charge goes from 0 to −2. (0/−2) lies 3.03 eV above the valence-band top and 3.61 eV below the conduction-band bottom. It takes more than one electron at once, but there the charge −1 lies 0.07 eV higher, so near that a negative U isn't shown. No positive state was found to be stable in the gap.", "Counting from the valence-band top, the study from r²SCAN's energies, in the same gap, has (0/−1) at 2.85 eV; (−1/−2) at 3.07 eV.", "At a charge of −2, it has 1 Si at 1.68 Å and 2 Ca at 2.11 to 2.22 Å, and one O atom has moved 0.7 Å away from it. At a charge of 0, it has 1 O at 1.48 Å.", "At a charge of 0, HSE06 leaves a force of 1.0 eV/Å, net of any in the perfect cell, on an atom, so that state might gain up to some tenths of an eV by relaxing.", "No run was made at a positive charge, since the search stops where PBEsol shows no level of the defect's own for more holes, so such a state isn't ruled out.", "HSE06 often makes so wide a gap too narrow, by a few tenths of an eV or, in the widest, by over 2 eV, so levels may lie further from one edge or both than is given, and one just inside the true gap may be missed.", "The remaining notes are on the crystal's structure and ground state.", "The crystal lies 14 meV per atom above another structure of this formula, a measured one (COD 9014595) in space group Pnma."]}, "run_times": {"this_property": ["Our DFT code, r²SCAN single point (28 atoms, 30 k-points): 12 s on 4 vCPUs (AMD EPYC).", "Our DFT code, HSE06 single point (28 atoms, 18 k-points): 55 s on 16 vCPUs (AMD EPYC).", "Our DFT code, r²SCAN single point with band energies (28 atoms, 72 k-points, bands at 4 k-points): 8 s on 16 vCPUs (AMD EPYC).", "Our DFT code, r²SCAN DFPT Γ-point phonons, permittivity and Born charges with their ground state (28 atoms, 30 k-points, further k-points of its own for the field's response): 61 s on 16 vCPUs (AMD EPYC).", "pydefect, finite-size charge corrections, 8 runs: 2 to 3 s each on 4 vCPUs, summing to 19 s.", "Its runs, timed or not, include those on the perfect crystal, and the semilocal search for the defect's structures."]}}